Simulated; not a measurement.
{"formula": "Fe2GeO4", "space_group": "Fd-3m", "property": "relaxed structure and ground state", "method": {"name": "BEEF-vdW", "program": "VASP 6.6.1", "in_general": "The crystal is relaxed with density functional theory in VASP, a plane-wave PAW code, using BEEF-vdW, a nonlocal van der Waals functional that was trained on molecules, solids and surfaces, with spin. DFT starts from a learned potential's guess (PET-MAD or PET-OMat) where that lies near the starting structure, and from the starting structure too where the guess goes far. A few collinear magnetic orders are tried wherever a moment survives, and the relaxation keeps the starting symmetry unless such an order lowers it. All this is at 0 K, for perfectly ordered crystals, without zero-point energy, spin–orbit coupling or a Hubbard U. VASP gives the energies, forces and stresses, and our own optimiser moves the atoms and the cell, with the stress corrected for the finite cutoff.", "caveats": ["The ground state's runs didn't search the filling of the open d or f shell, so a state of lower energy, perhaps with a gap, may have been missed."]}, "caution": "Some of these results are doubtful; see the notes after them.", "values": {"volume_Å3_per_atom": 10.95, "density_g_per_cm3": 5.38, "formation_energy_eV_per_atom": -1.283, "band_gap_eV": 0.0, "magnetic_order": "ferromagnetic", "net_spin_moment_μB_per_formula_unit": 8.0, "largest_atomic_spin_moment_μB": 3.45}, "structure": {"origin_choice": 2, "cell": {"a": 8.495}, "sites": [["Fe", "16c", 0, 0, 0], ["Ge", "8b", 0.375, 0.375, 0.375], ["O", "32e", 0.2523, 0.2523, 0.2523]], "relaxed_in": "BEEF-vdW", "starting_structure": "a measured one from the Crystallography Open Database", "before_relaxation": {"space_group": "Fd-3m", "origin_choice": 2, "cell": {"a": 8.413}, "sites": [["Fe", "16c", 0, 0, 0], ["Ge", "8b", 0.375, 0.375, 0.375], ["O", "32e", 0.2534, 0.2534, 0.2534]]}}, "measured": ["Measured at an unlisted temperature: a = 8.413 Å (Welch et al., Mineralogical Magazine, 2001; COD 9009520). The relaxed volume is 3.0% larger. In the measured cell, the relaxed fractional coordinates put every atom within 0.02 Å of its measured place."], "notes_on_the_results": {"notes": ["Relaxed Fe₂GeO₄: space group Fd-3m, 14 atoms in the primitive cell, 10.95 Å³ per atom, 5.38 g/cm³", "Neighbours: Fe has 6 O at 2.14 Å [FeO₆ octahedron]. Ge has 4 O at 1.80 Å [GeO₄ tetrahedron]. O has 1 Ge at 1.80 Å and 3 Fe at 2.14 Å. The shortest Fe–Fe distance is 3.00 Å, Fe–Ge 3.52 Å and Ge–Ge 3.68 Å.", "Formation energy: −1.283 eV per atom, from ferromagnetic bcc Fe (space group Im-3m), Ge (space group Fd-3m) and O₂ molecules.", "Magnetism: undecided, since the lowest states are too close to rank with confidence. One has opposed spins and no net moment, and the results here are for another, which is ferromagnetic, with a net moment of 8.00 μB per formula unit (μ₀M = 1.217 T). The moments within atomic spheres, whose radii are about 0.4 of each atom's shortest bond and so grow with it, are Fe 3.45, O 0.15 μB.", "This is the lowest state found from six collinear starts. On the structure relaxed from parallel spins, rougher runs with fewer k-points give the states these energies in meV per Fe, by the share of Fe–Fe pairs that are opposed: parallel, 0; 1/4 at 3.00 Å and half at 5.20 Å, +42; 1/3 at 3.00 Å and 2/3 at 5.20 Å, +61; 2/3 at 3.00 Å and 1/3 at 5.20 Å, +94. With each relaxed and with the full k-points, the best other state lies 1.7 meV per Fe higher. The list leaves out further states, from +123 up.", "The Fe ions lie on a symmetry axis with their d level partly filled, and no run started from a Jahn–Teller distortion that alternates from ion to ion. So BEEF-vdW could have missed a gap that needs such a distortion, or an order of the orbitals or charges.", "Band gap (BEEF-vdW): none, so it is a metal. The density of states at the Fermi level, averaged over about 0.1 eV, is 0.55 per eV per atom. Its spin polarisation is 99%, in favour of the minority spin. It isn't a half-metal: the majority spin has a gap of 1.06 eV, but the Fermi level lies 0.11 eV above it."]}, "run_times": {"this_calculation": ["VASP, BEEF-vdW single point, 7 runs (14 atoms): from 32 s (5×5×5 k-mesh, light settings) to 2.5 min (7×7×7 k-mesh, spin-polarised) on 16 vCPUs, summing to 12 min.", "VASP, BEEF-vdW single point, 4 runs (28 atoms, spin-polarised): from 2.9 min (64 k-points, light settings) to 5.7 min (64 k-points) on 32 vCPUs, summing to 16 min.", "The learned potential PET-OMat, finite-difference Hessian to precondition DFT's relaxation, 2 runs: 7 s (14 atoms) and 11 s (28 atoms) on 4 vCPUs (Intel Xeon).", "VASP, BEEF-vdW relaxation (14 atoms, 5×5×5 k-mesh, spin-polarised, 3 steps): 6.9 min on 16 vCPUs (AMD EPYC).", "VASP, BEEF-vdW relaxation (28 atoms, 64 k-points, spin-polarised, 13 steps): 48 min on 32 vCPUs (AMD EPYC).", "VASP, BEEF-vdW single point with band energies (14 atoms, 7×7×7 k-mesh, bands at 49 k-points, spin-polarised): 7.9 min on 16 vCPUs (AMD EPYC).", "Together these used 41 vCPU-hours."]}}